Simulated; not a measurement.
{"formula": "Ba4TiIrO8", "space_group": "Cmmm", "property": "magnetic ordering temperature, exchange couplings and magnons", "method": {"name": "r²SCAN fit to collinear orders' energies, with a classical Monte Carlo", "program": "The DFT code and UppASD 6.0.2", "known_error": "On insulators in our tests, it came within a quarter of the measured ordering temperature for 8 of 17, and was mostly too high."}, "notes": ["These values belong to the calculated collinear order, which may well not be the real one, and another order would have others.", "The couplings are from the energies of collinear orders, with the relaxed crystal held. 10 runs were made, in cells of up to 28 atoms. The k-meshes have 45 to 50 points.", "They are fitted to E = −Σ J e·e over pairs of unit vectors, so a positive J favours parallel spins. There are 5 couplings, out to 9.2 Å, which take in those of longer bonds. They have as many terms as there are energies, so nothing tests the fit.", "The model leaves out anisotropy, which can hold a collinear order against a small gain.", "The Curie–Weiss temperature is much rougher than an ordering temperature, and can have the wrong sign where couplings compete.", "A coupling's neighbours are the number of such pairs that an atom of its first site has, on average.", "With the same couplings, quantum spins S would have mean-field and Curie–Weiss temperatures (S + 1)/S times as large as these classical ones.", "The values leave out spin–orbit coupling.", "The remaining notes are on the crystal's structure and ground state.", "The magnetic orders were compared without spin–orbit coupling, which is strong on Ir, and can change which is lowest.", "r²SCAN can choose the wrong magnetic order, or give one to a crystal that really has none."], "caution": "The crystal's structure or ground state is in some doubt; see the notes after the results.", "values": {"neel_temperature_K": null, "mean_field_temperature_K": null, "curie_weiss_temperature_K": -4.3, "model_keeps_the_order": false, "magnon_bandwidth_meV": null, "mean_spins_with_what_they_induce_μB": {"Ir": 1.0}, "chief_couplings": [{"pair": "Ir–Ir", "distance_Å": 5.66, "neighbours": 2, "spins": "opposed", "J_meV": -0.15}, {"pair": "Ir–Ir", "distance_Å": 5.71, "neighbours": 2, "spins": "opposed", "J_meV": -0.39}, {"pair": "Ir–Ir", "distance_Å": 7.23, "neighbours": 4, "spins": "half opposed", "J_meV": -0.05}, {"pair": "Ir–Ir", "distance_Å": 8.05, "neighbours": 4, "spins": "parallel", "J_meV": 0.02}, {"pair": "Ir–Ir", "distance_Å": 9.19, "neighbours": 8, "spins": "half opposed", "J_meV": 0.01}]}, "structure": {"cell": {"a": 5.714, "b": 13.293, "c": 5.664}, "sites": [["Ba", "4i", 0, 0.3566, 0], ["Ba", "4j", 0, 0.1442, 0.5], ["Ti", "2a", 0, 0, 0], ["Ir", "2c", 0.5, 0, 0.5], ["O", "4i", 0, 0.1489, 0], ["O", "4j", 0, 0.3478, 0.5], ["O", "8o", 0.2451, 0, 0.2493]], "relaxed_in": "r²SCAN", "starting_structure": "a calculated one, made by putting other elements into a structure from the Materials Project or the Crystallography Open Database and relaxing it with the learned potential PET-OMat"}, "ground_state": {"method": "r²SCAN", "program": "dft", "energy_above_hull_meV_per_atom": 0, "magnetic_order": "antiferromagnetic"}, "notes_on_the_results": {"notes": ["All of one atom's couplings add up to: Ir +1.17 meV. In such a sum each counts as positive where it favours this order. In the model, parallel spins lie 1.1 meV per spin above this order, with the structure held.", "Cooling periodic samples in UppASD finds nothing that counts as another order, but minimising the model's energy in our own scripts finds a coplanar state, such as a spiral, 0.01 meV per spin below this order. That gain is 1.1% of that state's energy. In that state the Ir–Ir pairs at 7.23 Å that are parallel in this order have a mean cosine of −0.09, and the Ir–Ir pairs at 7.23 Å that are opposed in this order have a mean cosine of −0.09.", "In a classical Monte Carlo (UppASD) a sample that wasn't shaped for the lower state orders at 2.4 K, against 4.5 K in mean field. Since that state isn't the collinear order that was calculated, neither of its temperatures is given as a value. In one direction the order has next to no stiffness, so the Monte Carlo's figure depends much on the shape of the sample that was simulated, and isn't given as a value.", "The remaining notes are on the crystal's structure and ground state.", "The gap with spin–orbit coupling isn't given, since it didn't pass our checks.", "Without a U, the gap in r²SCAN of a compound with moments on an open d shell can be several times too narrow."]}, "run_times": {"this_property": ["r²SCAN single point, 10 runs (28 atoms, spin-polarised): from 10 s (48 k-points) to 23 s (50 k-points) on 16 vCPUs (AMD EPYC), summing to 2.7 min.", "UppASD, classical Heisenberg Monte Carlo temperature scan with the model's ground state (2 spins and 20 couplings per cell, supercells of some thousands of spins): 23 s on 16 vCPUs (AMD EPYC).", "Together these used 49 vCPU-minutes."]}}